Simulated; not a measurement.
{"formula": "Cs2KCo(CN)6", "space_group": "P2_1/c", "property": "electric field gradients and quadrupole couplings", "method": {"name": "r²SCAN", "program": "dft", "known_error": "In our tests on 74 crystals, 83 quadrupole couplings of various elements lay typically 10% from the measured ones, and within 25% four times in five, though small ones can be far off."}, "notes": ["The gradients are for atoms at rest. Vzz is the tensor's principal value of largest size. A coupling is the size of eQVzz/h, for the isotope's tabulated quadrupole moment Q (Stone, IAEA, INDC(NDS)-0833, 2021). A site's number counts its element's sites in the structure's order.", "The remaining notes are on the crystal's structure and ground state.", "The gap in r²SCAN is typically 20 to 30% too narrow, by our tests.", "r²SCAN puts the magnetic metals Cr, Fe and Co too low in energy beside many of their compounds, so this crystal's energy above the hull may be too high."], "caution": "Some of these results are doubtful; see the notes after them.", "structure": {"cell": {"a": 7.655, "b": 8.116, "c": 13.365, "beta": 124.32}, "sites": [["Cs", "4e", 0.2251, 0.0698, 0.7482], ["K", "2a", 0, 0, 0], ["Co", "2d", 0.5, 0, 0.5], ["C", "4e", 0.2693, 0.1263, 0.4686], ["C", "4e", 0.3362, 0.6918, 0.9597], ["C", "4e", 0.4099, 0.0225, 0.3382], ["N", "4e", 0.1236, 0.2035, 0.4469], ["N", "4e", 0.2325, 0.6903, 0.4335], ["N", "4e", 0.355, 0.0398, 0.2381]], "relaxed_in": "r²SCAN", "starting_structure": "a calculated one from the Materials Project"}, "values": {"sites": {"Cs": {"Vzz_1e21_V_per_m2": -3.09, "asymmetry": 0.62, "isotope": "133Cs", "quadrupole_coupling_size_MHz": 0.256, "highest_NQR_line_MHz": 0.053}, "K": {"Vzz_1e21_V_per_m2": 0.47, "asymmetry": 0.96, "isotope": "39K", "quadrupole_coupling_size_MHz": 0.684, "highest_NQR_line_MHz": 0.391}, "Co": {"Vzz_1e21_V_per_m2": -0.34, "asymmetry": 0.55, "Vzz_axis": "towards a neighbouring C", "isotope": "59Co", "quadrupole_coupling_size_MHz": 3.46, "highest_NQR_line_MHz": 0.718}, "C1": {"Vzz_1e21_V_per_m2": -5.54, "asymmetry": 0.0}, "C2": {"Vzz_1e21_V_per_m2": -5.56, "asymmetry": 0.01}, "C3": {"Vzz_1e21_V_per_m2": -5.57, "asymmetry": 0.02}, "N1": {"Vzz_1e21_V_per_m2": -7.41, "asymmetry": 0.04, "isotope": "14N", "quadrupole_coupling_size_MHz": 3.66, "highest_NQR_line_MHz": 2.78}, "N2": {"Vzz_1e21_V_per_m2": -7.21, "asymmetry": 0.06, "isotope": "14N", "quadrupole_coupling_size_MHz": 3.56, "highest_NQR_line_MHz": 2.72}, "N3": {"Vzz_1e21_V_per_m2": -7.3, "asymmetry": 0.02, "isotope": "14N", "quadrupole_coupling_size_MHz": 3.61, "highest_NQR_line_MHz": 2.73}}}, "ground_state": {"method": "r²SCAN", "program": "dft", "energy_above_hull_meV_per_atom": 25, "magnetic_order": "none"}, "notes_on_the_results": {"notes": ["By Löwdin's projections, Co's d orbitals hold 7.61 electrons, and dxy + dx²−y² − (dxz + dyz)/2 − dz² is 0.00, with z along the axis of Vzz. These counts move charge from anions to cations, so they compare only between sites with like neighbours, and to about 0.03 electron. A positive imbalance makes Vzz more positive, but uneven p orbitals, which aren't counted, often outweigh it.", "Where the asymmetry is near 1, Vzz's sign and axis say little."]}, "run_times": {"this_property": ["r²SCAN single point with electric field gradients (32 atoms, 60 k-points): 15 s on 16 vCPUs (AMD EPYC).", "r²SCAN single point (32 atoms, 60 k-points): 23 s on 16 vCPUs (AMD EPYC).", "Together these used 10 vCPU-minutes."]}}